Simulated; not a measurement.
{"formula": "Sc6Co2Pd", "space_group": "Immm", "property": "magnetic ground state among collinear orders", "method": {"name": "r²SCAN", "program": "dft", "known_error": "On metals of V to Ni other than oxides and halides in our tests, it told rightly whether a magnet has a net moment or is an antiferromagnet in 82 of 96, made strong magnets' net moments 14% too large on average, and gave moments to 13 of 22 that have no magnetic order. Its competing phases and elements may have used any of our builds. Put on one zero, their energies agreed within 0.13 meV per atom in nine of ten, but about one magnetic run in fifty ended in another state."}, "notes": ["The moments are spins alone, and a site's is that within a sphere whose radius is about 0.4 of its atom's shortest bond.", "A label such as Sc1 counts that element's sites, in the structure's order.", "r²SCAN puts the magnetic metals Cr, Fe and Co too low in energy beside many of their compounds, so one that has been made can seem unstable, most of all where that element is among its competing phases.", "Plain r²SCAN's moments in the antiferromagnetic metals that we tested were about right where the measured ones are large, but 1 to 2 μB too high where those are about 2 μB or less. Plain r²SCAN also gives moments, small or large, to many metals that have no magnetic order."], "caution": "Some of these results are doubtful; see the notes after them.", "structure": {"cell": {"a": 8.649, "b": 8.873, "c": 8.953}, "sites": [["Sc", "8l", 0, 0.1911, 0.1743], ["Sc", "8m", 0.3044, 0, 0.2487], ["Sc", "8n", 0.3178, 0.2713, 0], ["Co", "4e", 0.1567, 0, 0], ["Co", "4i", 0, 0, 0.3813], ["Pd", "2b", 0, 0.5, 0.5], ["Pd", "2d", 0.5, 0, 0.5]], "relaxed_in": "r²SCAN", "starting_structure": "a calculated one from the Alexandria database"}, "values": {"magnetic_order": "antiferromagnetic", "kind_of_order_is_decided_in_this_method": true, "net_moment_μB_per_formula_unit": 0.0, "site_moments_μB": {"Sc1": [0.11, -0.11], "Sc2": [0.07, -0.07], "Co1": [0.39, -0.39], "Co2": [0.56, -0.56]}, "list_of_orders": [{"order": "spins opposed in none of the Co1–Co1 pairs at 2.72 Å, half of the Co1–Co2 pairs at 5.43 Å and all of the Co1–Co1 pairs at 5.90 Å", "energy_meV_per_magnetic_atom": -4.6}, {"order": "spins opposed in all of the Co1–Co1 pairs at 2.72 Å and all at 5.90 Å (0.4 μB on only half of the Co)", "energy_meV_per_magnetic_atom": -3.9}, {"order": "spins opposed in all of the Co1–Co1 pairs at 2.72 Å and none at 5.90 Å (0.4 μB on only half of the Co)", "energy_meV_per_magnetic_atom": -3.8}, {"order": "the ground state's order (spins opposed in none of the Co1–Co1 pairs at 2.72 Å, all of the Co1–Co2 pairs at 5.43 Å and none of the Co1–Co1 pairs at 5.90 Å)", "energy_meV_per_magnetic_atom": -3.7}, {"order": "parallel spins (0.3 μB on Co)", "energy_meV_per_magnetic_atom": 0}]}, "ground_state": {"method": "r²SCAN", "program": "dft", "energy_above_hull_meV_per_atom": 39}, "notes_on_the_results": {"notes": ["By their coarse meshes of k-points, the list's energies can be several meV off.", "Spins are parallel out to 3.67 Å, and opposed in all of the Co1–Co2 pairs at 5.44 Å and in none at 5.70 Å. The spins form alternating (010) layers, 4.4 Å apart. DFT often gives a metal weak moments that the real one lacks, so this one's may not be real.", "This is the lowest state found from 19 collinear starts. The list's distances and energies, per Co, are from rougher runs with fewer k-points, on the structure relaxed from parallel spins. With the two compared states relaxed and with the full k-points, this state lies 4.7 meV per Co below parallel spins. The order that is lowest in the list ends 0.2 meV per Co above this one. The list leaves out further states, from −3.4 up."]}}